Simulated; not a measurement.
{"series": "Pt(MeCp)(CH3)2* → Pt(CH3)2* + (MeCp)* (MeCp is methylcyclopentadienyl, C6H7), on the clean faces of conductors", "what_changes": "the face", "about": "These values are gathered from the members' own records, and the series may have further members that aren't given here. A pair of members is compared in the methods that have both. The methods disagree on it if two put it in opposite orders, each by more than any stated margin, and it's otherwise too close to tell if one is within that margin. Signs are counted likewise. A percentage is null where the mean size is within the margin. Agreement between methods doesn't show that they're right.", "quantities": [{"quantity": "the reaction's energy, in eV", "methods_and_checks": ["Plane-wave PAW DFT. rev-vdW-DF2 made the structures and vibrations, from starts that learned potentials proposed, and r²SCAN+rVV10, optB88-vdW and RPBE are single points on those structures. optB88-vdW is close kin to rev-vdW-DF2, so their agreement shows little, and RPBE has no dispersion, so it binds large fragments too weakly. A star marks what is adsorbed. Each fragment is alone in its cell on a clean face, where a film that grows is crowded and rough. Energies are electronic, with no zero-point energy unless they say so. Against 9 binding energies of H, O and small molecules on Ru, Rh and Ir, derived from measurements, the mean absolute error was 0.33 eV (29% of the mean size) in rev-vdW-DF2, 0.49 (43%) in r²SCAN+rVV10, 0.33 (29%) in optB88-vdW and 0.29 (25%) in RPBE. In rev-vdW-DF2, all of them were too strong. RPBE's error is mostly that of NH₃ and two alkanes, which it binds too weakly or not at all. In rev-vdW-DF2, 7 differences between them of over 0.2 eV (0.61 on average) were 25% off, and 100% had the right sign. So rev-vdW-DF2 missed our pass mark (0.2 eV and 25%, with differences under 50% off and 85% right in sign). Trends between faces are barely tested. No measured case had a halogen, a precursor or a large ligand, or was on Mo or a compound. In all 26 whole reactions that were checked against tabulated enthalpies (of metal halides, carbonyls and RuO₄), all four methods put the way from the gaseous precursor to the film too far uphill, by a mean 1.6 to 1.9 eV a molecule (47% to 57% of the mean size). Their spread doesn't show this error, and how it's shared among the steps is unknown."], "members": [{"member": "Pt(111)", "note": "Pt(MeCp)(CH3)2* has a ring that lies on the slab, and holds its Pt by only one carbon, so it's well on the way to splitting.", "rev-vdW-DF2": -0.35, "r²SCAN+rVV10": -0.4, "optB88-vdW": -0.31, "RPBE": -0.53}, {"member": "PtSi(011)", "note": "Pt(CH3)2* has a pose 0.10 eV lower in rev-vdW-DF2 that counts as broken, though its Pt–C distance is only 2.73 Å, so its energy depends on where a bond is taken to end.", "rev-vdW-DF2": -0.61, "r²SCAN+rVV10": -0.74, "optB88-vdW": -0.54, "RPBE": -1.12}], "agreement": {"margin": 0.05, "all methods but RPBE": {"on_each_member's_sign": {"agree": 2, "disagree": 0}, "on_each_pair's_order": {"agree": 1, "disagree": 0}}, "all methods": {"on_each_member's_sign": {"agree": 2, "disagree": 0}, "on_each_pair's_order": {"agree": 1, "disagree": 0}}, "r²SCAN+rVV10 against rev-vdW-DF2": {"on_each_member's_sign": {"agree": 2, "disagree": 0}, "on_each_pair's_order": {"agree": 1, "disagree": 0}, "mean_difference": -0.09, "mean_absolute_difference_as_percent_of_the_mean_size": 18.8, "mean_absolute_difference_in_changes_between_members_as_percent_of_their_mean_size": 30.8}, "optB88-vdW against rev-vdW-DF2": {"on_each_member's_sign": {"agree": 2, "disagree": 0}, "on_each_pair's_order": {"agree": 1, "disagree": 0}, "mean_difference": 0.055, "mean_absolute_difference_as_percent_of_the_mean_size": 11.5, "mean_absolute_difference_in_changes_between_members_as_percent_of_their_mean_size": 11.5}, "RPBE against rev-vdW-DF2": {"on_each_member's_sign": {"agree": 2, "disagree": 0}, "on_each_pair's_order": {"agree": 1, "disagree": 0}, "mean_difference": -0.345, "mean_absolute_difference_as_percent_of_the_mean_size": 71.9, "mean_absolute_difference_in_changes_between_members_as_percent_of_their_mean_size": 126.9}}}, {"quantity": "the barrier, as the rise from the reactants to the highest of them, the top and the products, in eV", "methods_and_checks": ["Plane-wave PAW DFT. rev-vdW-DF2 made the structures and vibrations, from starts that learned potentials proposed, and r²SCAN+rVV10, optB88-vdW and RPBE are single points on those structures. optB88-vdW is close kin to rev-vdW-DF2, so their agreement shows little, and RPBE has no dispersion, so it binds large fragments too weakly. A star marks what is adsorbed. Each fragment is alone in its cell on a clean face, where a film that grows is crowded and rough. Energies are electronic, with no zero-point energy unless they say so. Against 15 barriers of small molecules on Ru, Rh, Ir and NiAl, derived from measurements (three are those of functionals that match molecular beams, one of them RPBE), the mean absolute error was 0.41 eV (46% of the mean size) in rev-vdW-DF2, 0.50 (55%) in r²SCAN+rVV10, 0.35 (39%) in optB88-vdW and 0.16 (18%) in RPBE. On average rev-vdW-DF2 put the 7 from the gas 0.56 eV (77%) too low, the 5 splittings on the surface 0.29 eV (31%) too low and the 3 recombinations 0.28 eV (22%) too high. In rev-vdW-DF2, 29 differences between them of over 0.2 eV (0.87 on average) were 58% off, and 86% had the right sign. So rev-vdW-DF2 missed our pass mark (0.2 eV and 25%, with differences under 50% off and 85% right in sign). RPBE met it. Trends between faces are barely tested. No measured case had a halogen, a precursor or a large ligand, or was on Mo or a silicide. In all 26 whole reactions that were checked against tabulated enthalpies (of metal halides, carbonyls and RuO₄), all four methods put the way from the gaseous precursor to the film too far uphill, by a mean 1.6 to 1.9 eV a molecule (47% to 57% of the mean size). Their spread doesn't show this error, and how it's shared among the steps is unknown."], "members": [{"member": "Pt(111)", "note": "Pt(MeCp)(CH3)2* has a ring that lies on the slab, and holds its Pt by only one carbon, so it's well on the way to splitting.", "rev-vdW-DF2": 0.35, "r²SCAN+rVV10": 0.43, "optB88-vdW": 0.27, "RPBE": 0.26}, {"member": "PtSi(011)", "note": "Pt(CH3)2* has a pose 0.10 eV lower in rev-vdW-DF2 that counts as broken, though its Pt–C distance is only 2.73 Å, so its energy depends on where a bond is taken to end.", "rev-vdW-DF2": 0.31, "r²SCAN+rVV10": 0.35, "optB88-vdW": 0.33, "RPBE": 0.32}], "agreement": {"margin": 0.05, "all methods but RPBE": {"on_each_member's_sign": {"agree": 2, "disagree": 0}, "on_each_pair's_order": {"agree": 0, "disagree": 1}}, "all methods": {"on_each_member's_sign": {"agree": 2, "disagree": 0}, "on_each_pair's_order": {"agree": 0, "disagree": 1}}, "r²SCAN+rVV10 against rev-vdW-DF2": {"on_each_member's_sign": {"agree": 2, "disagree": 0}, "on_each_pair's_order": {"agree": 0, "disagree": 0, "too_close_to_tell": 1}, "mean_difference": 0.06, "mean_absolute_difference_as_percent_of_the_mean_size": 18.2, "mean_absolute_difference_in_changes_between_members_as_percent_of_their_mean_size": null}, "optB88-vdW against rev-vdW-DF2": {"on_each_member's_sign": {"agree": 2, "disagree": 0}, "on_each_pair's_order": {"agree": 0, "disagree": 0, "too_close_to_tell": 1}, "mean_difference": -0.03, "mean_absolute_difference_as_percent_of_the_mean_size": 15.2, "mean_absolute_difference_in_changes_between_members_as_percent_of_their_mean_size": null}, "RPBE against rev-vdW-DF2": {"on_each_member's_sign": {"agree": 2, "disagree": 0}, "on_each_pair's_order": {"agree": 0, "disagree": 0, "too_close_to_tell": 1}, "mean_difference": -0.04, "mean_absolute_difference_as_percent_of_the_mean_size": 15.2, "mean_absolute_difference_in_changes_between_members_as_percent_of_their_mean_size": null}}}]}